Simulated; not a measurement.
{"formula": "NbNi15Cu4", "space_group": "P4/mmm", "property": "Bader charges", "method": {"name": "r²SCAN, with Bader's analysis of the density", "program": "our DFT code", "known_error": "In our tests on over 100 crystals, our DFT code's and VASP's mean charges of an element differed by 0.01 e in the median, and by about 0.3 e at most, in perchlorates, where our DFT code's match a calculation with all the electrons."}, "notes": ["Sites are numbered by element in the order of the structure's list, and are given only where an element's atoms differ by 0.05 e or more.", "A Bader charge is not an oxidation state: in a salt it's usually smaller, and in an alloy it also counts how the atoms share the space.", "Our own script averages the atoms' charges, and gives any maximum of the density on a bond between two like atoms of a non-metal or metalloid to those atoms.", "Electrons between the atoms, as in an electride, count as an atom's unless the density has a maximum there.", "The remaining notes are on the crystal's structure and ground state.", "r²SCAN can give a metal moments that are too large, or that the real one lacks, and can choose the wrong order."], "caution": "The crystal's structure or ground state is in some doubt; see the notes after the results.", "structure": {"cell": {"a": 3.546, "c": 17.453}, "sites": [["Nb", "1a", 0, 0, 0], ["Ni", "1c", 0.5, 0.5, 0], ["Ni", "2e", 0, 0.5, 0.5], ["Ni", "2h", 0.5, 0.5, 0.2048], ["Ni", "2h", 0.5, 0.5, 0.4018], ["Ni", "4i", 0, 0.5, 0.1054], ["Ni", "4i", 0, 0.5, 0.3034], ["Cu", "2g", 0, 0, 0.2057], ["Cu", "2g", 0, 0, 0.4017]], "relaxed_in": "r²SCAN", "starting_structure": "a calculated one from the Alexandria database"}, "values": {"mean_charges_e": {"Nb": 1.28, "Ni": -0.1, "Cu": 0.04}, "charges_of_unlike_sites_e": {"Ni1": -0.42, "Ni2": -0.02, "Ni3": -0.01, "Ni4": -0.02, "Ni5": -0.22, "Ni6": -0.01}, "mean_basin_volumes_Å3": {"Nb": 11.8, "Ni": 11.0, "Cu": 10.6}}, "ground_state": {"method": "r²SCAN", "program": "our DFT code", "energy_above_hull_meV_per_atom": 47, "magnetic_order": "ferromagnetic", "kind_of_order_is_decided_in_this_method": false}, "notes_on_the_results": {"notes": ["The remaining notes are on the crystal's structure and ground state.", "The magnetic order is undecided, since the lowest states are too close to rank with confidence."]}, "run_times": {"this_property": ["Our DFT code, r²SCAN single point with Bader charges (20 atoms, 968 k-points, spin-polarised): 6.6 min on 16 vCPUs (Intel Xeon)."]}}